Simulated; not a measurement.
{"property": "capture of carriers at a defect's level", "host": "bixbyite In₂O₃", "formula": "In2O3", "space_group": "Ia-3", "defect": "Mg on a site of In next to Ti on a site of In", "symbol": "Mg_In–Ti_In", "level": "(+2/+1)", "lies_on": "site 1 of In's 2 kinds (6 O at a mean 2.18 Å in the crystal) and site 2 of In's 2 kinds (6 O at a mean 2.19 Å in the crystal)", "series": ["Capture at the levels of Mg_In–Ti_In in bixbyite In₂O₃", "Capture at the (+2/+1) level of Mg_In in bixbyite In₂O₃, alone and with a neighbouring defect", "Capture at the (+2/+1) level of Ti_In in bixbyite In₂O₃, alone and with a neighbouring defect"], "method": "Every value is calculated by DFT, and not measured, in our plane-wave PAW DFT code. Each is under its method's name: the screened hybrid HSE06; DD-r²SCAN, which is r²SCAN with a share of 1/ε∞ = 0.232 of unscreened exact exchange; the middle-range hybrid HISS; or plain r²SCAN, whose gap is too narrow. The cell has 160 sites, on r²SCAN's lattice, with one mean-value k-point and smooth cutoffs centred on 510 eV (HSE06 and HISS) and 540 eV (DD-r²SCAN and r²SCAN). Each charge's start came from a search of many sites, shapes and spins in r²SCAN and HSE06, on an earlier build. HSE06 relaxed those starts. To find two states that a downhill path joins, one charge's structure is then given the other charge and relaxed. Each method relaxed both states at those spins, and followed each along the line through the minima, with closed shells kept unpolarised. Lower electronic states were searched for at both minima's structures, and not at the other points. The points take a looser SCF tolerance than the default, which moved a test's energy by under 0.2 meV. Where the carrier leaves its orbital on the defect, the difference of the two curves is extended as a straight line. Levels have Kumagai and Oba's correction (Phys. Rev. B 89, 195205), and count from that method's own band edges. The ions beyond the cell are added, as a second vibration that a point charge displaces, to the relaxation energies, Huang–Rhys factors, light, barriers and cross-sections. Cross-sections follow Alkauskas, Yan and Van de Walle (Phys. Rev. B 90, 075202), on each method's anharmonic curves. All take HSE06's electron–phonon coupling with the bands within 26 meV of the edge, uncorrected for the cell's charge, and a point charge's Sommerfeld factor at HSE06's harmonic mean mass. That analysis is by our own code. There is no spin–orbit coupling, dispersion term, vibrational entropy or narrowing of the gap by vibrations.", "lab_check": {"result": "This kind missed most of the marks that were set before it was compared with measurements. Only its levels passed. The figures are HSE06's, mostly for Si, Ge and GaN, and no gate oxide or silicon nitride was checked.", "levels": "Passed in HSE06 and DD-r²SCAN, and missed in the other two. 55 of 57 were found, and missed by 0.13 eV on average (10% of the gap), and by up to 0.67. DD-r²SCAN's missed by 0.13, HISS's by 0.18 and r²SCAN's by 0.28. Differences within a host missed by 0.14 eV, which is 90% of their mean size, though those over 0.2 eV had the right sign in 93% of pairs. The only three in oxides (Ga₂O₃ and ZnO) were all about 0.4 eV too shallow (34 to 71% of their depth). HSE06's gaps of GaN and AlN are 8% too narrow, and the other hybrids' 5 to 16% too wide. Oxides' gaps may be further off.", "relaxation_energies": "Missed. 20 were too large by 0.17 eV on average (53% of the measured mean), as an offset and not a factor, and the other hybrids' were larger still. In GaN about 0.07 eV of that comes from how the measured ones are defined. Changes within a host were good to 28%, and those over 0.1 eV had the right sign in 96% of pairs. Ten phonon energies were 37% too low, largely as they leave out the ions beyond the cell.", "light": "Missed. All 16 energies were too low, by 0.45 eV on average (17%; DD-r²SCAN's missed by 12% and HISS's by 11%) and by up to 1.3 in ZnO, though changes over 0.2 eV within a host all had the right sign. Ten widths in GaN were within 11% on average, but their order was unreliable.", "cross_sections": "Missed badly. 30 of 44 got a value. The 16 that release under three times their relaxation energy were off by a median factor of 10, and by up to 10⁵. The other 14 were off by a median factor of about 6,000, and by up to 10¹⁰ or more, nearly all too low, as were all 7 at attractive centres.", "barriers": "Missed. The cross-sections' own had a value for only 11, which missed by 0.02 eV on average, or as much as their size. Of the 16 classical barriers on the curves, 8 were under 0.1 eV, and the rest were 0.12 to 2.3 eV. So a high barrier or a small cross-section here doesn't show that the real capture is slow."}, "known_error": "A random sample, of 69 levels of 25 defects, was repeated in HSE06 in a cell about twice as large, at one k-point. In gaps over 2 eV the levels moved by 0.3% of the gap on average, the relaxation energies by 1.5% of their mean and the barriers by 5% of theirs. In narrower gaps those were 1.3%, 7% and 27%, the last mostly in a few cases. Cross-sections typically moved under twofold, but at worst by over 10⁵ (in Ge). By the later, fuller set of those repeats, about one in nine distances between the minima, and one in seven Huang–Rhys factors, moved by 10% or more. Searching 26 crossings in all coordinates changed their barriers by about 20% of their mean, and lowered 5 by over 0.1 eV. In a small cell, VASP's HSE06 repeated 172 sums of the two relaxation energies to 0.3% of their mean in the wider gaps, and to 0.5% in the narrower. In one more it ended in another electronic state, and was 55% higher. A barrier that rests on an extended curve is rough. Searching 61 defects again, with three times the random moves, found a lower state at 7 of their 183 stable charges (4%).", "definitions": "Q is the mass-weighted distance along the straight line from the higher charge's minimum (x = 0) to the lower's (x = 1). A charge's relaxation energy is its energy at the other's structure above its own minimum. Its phonon energy is from the cell's curvature along Q about that minimum, and its Huang–Rhys factor counts the phonons in its relaxation. A barrier on the curves is the least classical energy at which the two states meet, with the carrier at its band's edge. Tunnelling or a crossing off the line can make a real activation energy far lower, and a repulsive centre's field adds to it. Marcus's is (released − λ)²/4λ, for the mean relaxation energy λ, where the two are within twofold. A capture is inverted if it releases more than the final charge's relaxation energy. Light's energies are vertical ones, between the level and that band's edge. They're given where they lie in the gap and both charges keep the carrier on the defect, and don't show that it glows. A width is at half height, for a Gaussian. It takes one vibration along the line for all those in the cell, and so is narrower than they would give wherever soft and stiff ones both take part. A cross-section is for direct capture by many phonons alone, into one final structure, and is the coefficient over √(3kT/m), with the density-of-states mass. It leaves out capture through excited or hydrogen-like states, other vibrations, Auger capture and light, so a real one can be far larger. The carrier is taken to be in its band, though many oxides trap holes by themselves. A host's atom between the sites, with an empty site beside it, has sometimes just swung aside by about 1 Å, with its bonds whole. A small v is a vacancy.", "notes_with_values_in_HSE06_unless_they_name_another_method": ["In this host HSE06 traps a hole with no defect, about 0.12 eV from its band's edge. So a defect binds one only by as much as its level is deeper than that.", "Some of these results are doubtful; see the notes after them."], "band_gap_eV": {"HSE06": 2.6, "DD-r²SCAN": 3.52, "HISS": 3.55, "r²SCAN": 1.67}, "level_above_valence_band_eV": {"HSE06": 0.21, "DD-r²SCAN": 0.7, "HISS": 0.63, "r²SCAN": -0.27}, "distance_between_the_minima_u½Å": {"HSE06": 3.1, "DD-r²SCAN": 3.32, "HISS": 3.46, "r²SCAN": 0.96}, "longest_move_of_an_atom_Å": {"HSE06": 0.25, "DD-r²SCAN": 0.27, "HISS": 0.29, "r²SCAN": 0.05}, "part_of_each_relaxation_energy_from_ions_beyond_the_cell_eV": 0.22, "states": [{"charge": 2, "net_spin_μB": 2, "structure_in_HSE06": "One Mg lies on a 6-fold site of In, with 6 O at 2.11 to 2.26 Å. One Ti lies on a 6-fold site of In, with 6 O at 1.92 to 2.06 Å. Those two atoms are 3.84 Å apart.", "relaxation_is_a_rough_one_from_an_extended_curve_in": "HSE06, DD-r²SCAN, HISS and r²SCAN", "relaxation_energy_eV": {"HSE06": 0.77, "DD-r²SCAN": 1.0, "HISS": 1.21, "r²SCAN": 0.27}, "phonon_energy_meV": {"HSE06": 25, "DD-r²SCAN": 27, "HISS": 28, "r²SCAN": 16}, "Huang_Rhys_factor": {"HSE06": 25.0, "DD-r²SCAN": 33.0, "HISS": 39.0, "r²SCAN": 6.1}}, {"charge": 1, "net_spin_μB": 1, "structure_in_HSE06": "One Mg lies on a 6-fold site of In, with 6 O at 2.08 to 2.47 Å. One Ti lies on a 6-fold site of In, with 6 O at 1.92 to 2.06 Å. Those two atoms are 4.02 Å apart.", "relaxation_energy_eV": {"HSE06": 1.28, "DD-r²SCAN": 1.41, "HISS": 1.53, "r²SCAN": 0.34}, "phonon_energy_meV": {"HSE06": 34, "DD-r²SCAN": 34, "HISS": 34, "r²SCAN": 32}, "Huang_Rhys_factor": {"HSE06": 35.0, "DD-r²SCAN": 39.0, "HISS": 41.0, "r²SCAN": 6.7}}], "electron_capture": {"reaction": "Mg_In–Ti_In(+2) + e⁻ → Mg_In–Ti_In(+1)", "centre": "attractive", "energy_released_eV": {"HSE06": 2.4, "DD-r²SCAN": 2.82, "HISS": 2.91, "r²SCAN": 1.94}, "barrier_rests_on_an_extended_curve_in": "HSE06, DD-r²SCAN, HISS and r²SCAN", "Marcus's_barrier_eV": {"HSE06": 0.46, "DD-r²SCAN": 0.54, "HISS": 0.44, "r²SCAN": 2.22}, "emitted_light_eV": {"HSE06": 1.11, "DD-r²SCAN": 1.41, "HISS": 1.39, "r²SCAN": 1.6}, "its_width_at_0_K_eV": {"HSE06": 0.52, "DD-r²SCAN": 0.53, "HISS": 0.54, "r²SCAN": 0.35}, "doubts_on_the_cross_section": "An attractive centre often captures much faster through its hydrogen-like states.", "direct_multiphonon_cross_section_at_300_K_cm²": {"HSE06": 1.1e-17, "DD-r²SCAN": 4.7e-19, "HISS": 4.7e-19, "r²SCAN": "under 1e-24"}, "its_range_among_the_hybrids_in_decades": 1.4, "in_HSE06": {"coupling_eV_per_u½Å": 0.018, "coupling_taken_at": "Mg_In–Ti_In(+2)", "Sommerfeld_factor_at_300_K": 14.0, "coefficient_at_300_K_cm³_per_s": 2.7e-10, "cross_section_cm²": {"150 K": 1.7e-18, "450 K": 3.6e-17}, "its_activation_energy_near_300_K_eV": 0.08}}, "hole_capture": {"reaction": "Mg_In–Ti_In(+1) + h⁺ → Mg_In–Ti_In(+2)", "centre": "repulsive", "energy_released_eV": {"HSE06": 0.21, "DD-r²SCAN": 0.7, "HISS": 0.63, "r²SCAN": -0.27}, "barrier_rests_on_an_extended_curve_in": "DD-r²SCAN and HISS", "barrier_on_the_curves_eV": {"DD-r²SCAN": 0.03, "HISS": 0.09}, "Marcus's_barrier_eV": {"HSE06": 0.16, "DD-r²SCAN": 0.05, "HISS": 0.1, "r²SCAN": 0.27}, "absorbed_light_that_frees_the_carrier_eV": {"HSE06": 1.49, "DD-r²SCAN": 2.11, "HISS": 2.16, "r²SCAN": 0.06}, "doubts_on_the_cross_section": "A point charge overstates the repulsion of so heavy or weakly screened a carrier.", "direct_multiphonon_cross_section_at_300_K_cm²": {"HSE06": 5.5e-23, "DD-r²SCAN": 4.9e-21, "HISS": 5.2e-22}, "its_range_among_the_hybrids_in_decades": 1.9, "in_HSE06": {"coupling_eV_per_u½Å": 0.0082, "coupling_taken_at": "Mg_In–Ti_In(+2)", "Sommerfeld_factor_at_300_K": 3.1e-06, "coefficient_at_300_K_cm³_per_s": 2.9e-16, "cross_section_cm²": {"150 K": "under 1e-24", "450 K": 1.3e-21}, "its_activation_energy_near_300_K_eV": 0.23}}, "agreement_between_methods": {"the_level_lies": {"in the gap's lower half": "HSE06, DD-r²SCAN and HISS", "outside the gap": "r²SCAN"}, "the_lower_barrier_on_the_curves_is": {"the hole's": "HSE06, DD-r²SCAN, HISS and r²SCAN"}, "the_electron's_capture_is": {"inverted": "HSE06, DD-r²SCAN, HISS and r²SCAN"}, "the_hole's_capture_is": {"not inverted": "HSE06, DD-r²SCAN, HISS and r²SCAN"}, "range_of_λ_among_the_hybrids_as_percent_of_its_mean": 28}, "atoms_in_HSE06": {"orbital_that_takes_the_carrier": "By Löwdin's projections at x = 0.5 and one k-point, which can make like atoms differ, it has 56% on O11 (mostly p), 11% on O12 (mostly p) and 7% on O7 (mostly p), and 7% on the half of the atoms that is furthest from the defect.", "bonds_and_near_distances_that_change_most_Å_from_+2_to_+1": ["O11–In3 2.586 → 2.206", "O1–Mg1 2.264 → 2.473", "O11–In1 2.286 → 2.175", "O11–Mg1 2.172 → 2.078", "In2–O2 2.583 → 2.493", "O11–In4 2.191 → 2.109"], "columns": "atom | place at x = 0, in Å from the defect's middle | move to x = 1, in Å | moments at x = 0 and 1, in μB | Bader charges likewise", "nearest_atoms": ["Mg1 | 1.46 0.00 1.25 | 0.12 -0.04 0.08 | 0.01 0.00 | 1.76 1.76", "Ti1 | -1.46 0.00 -1.25 | -0.01 0.00 -0.04 | -0.04 -0.04 | 2.41 2.41", "O1 | 0.12 0.72 -0.43 | -0.02 0.03 -0.06 | 0.53 0.60 | -1.01 -0.95", "O2 | 0.12 -0.74 -2.08 | -0.04 -0.01 -0.07 | 0.39 0.31 | -1.07 -1.13", "O3 | -2.07 -1.20 0.16 | 0.01 0.00 -0.01 | 0.00 0.00 | -1.29 -1.30", "O4 | -2.05 1.22 -2.68 | -0.02 0.00 -0.02 | 0.00 0.00 | -1.30 -1.30", "O5 | -2.44 1.39 -0.10 | 0.01 0.00 -0.01 | 0.02 0.04 | -1.30 -1.30", "O6 | -2.47 -1.36 -2.41 | -0.04 0.00 -0.01 | 0.01 0.01 | -1.30 -1.31", "O7 | 2.50 -1.39 0.06 | -0.02 0.00 -0.09 | 0.04 0.00 | -1.34 -1.36", "O8 | 0.52 1.39 2.52 | 0.02 0.00 0.01 | 0.02 0.01 | -1.36 -1.36", "O9 | 2.84 1.35 0.33 | 0.00 0.00 0.00 | 0.00 0.00 | -1.36 -1.36", "O10 | 0.08 -1.34 2.23 | 0.01 0.02 -0.01 | 0.00 0.00 | -1.36 -1.36", "O11 | 2.71 -0.80 2.84 | 0.14 -0.16 -0.14 | 0.76 0.00 | -0.88 -1.38", "In1 | 1.42 -2.56 3.49 | 0.10 0.06 -0.04 | 0.00 0.00 | 1.98 1.97", "In2 | -1.06 -2.22 -3.84 | 0.00 0.02 0.01 | 0.01 0.01 | 1.96 1.96", "In3 | 4.09 -2.24 1.19 | -0.07 0.07 0.09 | 0.01 0.00 | 1.95 1.97", "In4 | 4.47 0.05 3.85 | -0.10 -0.04 -0.04 | 0.00 0.00 | 1.98 1.97", "O12 | 2.84 0.95 4.87 | 0.01 0.05 0.06 | 0.09 0.00 | -1.27 -1.31", "O13 | 2.92 -3.62 2.27 | 0.02 -0.11 -0.02 | 0.03 0.00 | -1.29 -1.31"]}, "curves_in_HSE06": {"columns": "x | Q in u½Å | the cell's energy in eV above its own minimum, of Mg_In–Ti_In(+2) | of Mg_In–Ti_In(+1). Brackets mark a point that the curve leaves out, as one charge's electrons are changing their state there or before it, and a dash one that wasn't obtained.", "points": ["-1.75 | -5.44 | 2.609 | –", "-1.30 | -4.04 | 1.407 | –", "-0.87 | -2.70 | 0.611 | –", "-0.45 | -1.41 | 0.162 | (1.612)", "0.00 | 0.00 | 0.000 | 1.061", "0.25 | 0.78 | 0.043 | 0.621", "0.50 | 1.55 | 0.160 | 0.289", "0.75 | 2.33 | 0.317 | 0.076", "1.00 | 3.10 | (0.457) | 0.000", "1.34 | 4.17 | (0.654) | 0.168", "1.64 | 5.09 | – | 0.637", "1.91 | 5.94 | – | 1.447", "2.17 | 6.73 | – | 2.660"]}, "host_crystal": {"primitive_cell_Å": ["5.0785 5.0785 5.0785", "5.0785 -5.0785 -5.0785", "-5.0785 5.0785 -5.0785"], "supercell_matrix": [[-1, 1, 0], [-1, -1, -2], [-1, -2, -1]], "nearest_image_Å": 14.4, "means_over_directions_in_r²SCAN": {"optical_permittivity": 4.31, "static_permittivity": 10.5, "mean_longitudinal_optical_phonon_meV": 70}, "masses_of_one_band_and_valley_in_HSE06": {"electron": {"density_of_states": 0.22, "harmonic_mean": 0.22}, "hole": {"density_of_states": 5.0, "harmonic_mean": 4.4}}}, "notes_on_the_results": {"notes_with_values_in_HSE06_unless_they_name_another_method": ["The search for starts, in HSE06 or r²SCAN, met a state well under its own lowest Mg_In–Ti_In(+2), at this charge or another, in which the host had rearranged further or another defect had formed. That state wasn't taken as a start.", "The search for starts, in HSE06 or r²SCAN, met a state well under its own lowest Mg_In–Ti_In(+1), at this charge or another, in which the host had rearranged further or another defect had formed. That state wasn't taken as a start.", "In the search for starts this pair at +2 lay above its separated parts at every Fermi level, so there it isn't bound, and would last only while they can't move.", "In r²SCAN the level lies outside the gap, so one of the two charges would give up its carrier to a band.", "In r²SCAN part of the carrier's orbital lies far from the defect's middle, so its values may depend on the cell's size.", "With no defect, this host traps two holes in HSE06 as an O–O bond, and this level is little deeper than that, if at all. "]}, "run_times": ["HSE06 relaxation and search for lower electronic states in our DFT code, 3 runs (160 atoms): 33 to 38 s each on one H100.", "HSE06 in our DFT code: both charges' relaxations, the points of both curves, and the searches for lower electronic states (160 atoms): 286 s on one H100.", "HSE06 relaxation of the perfect supercell, and band edges in the primitive cell, in our DFT code (160 atoms): 18 s on one H200.", "HSE06 electron–phonon couplings with the band edges in our DFT code (160 atoms): 184 s on one H100.", "DD-r²SCAN in our DFT code: both charges' relaxations, the points of both curves, and the searches for lower electronic states (160 atoms): 442 s on one H100.", "DD-r²SCAN relaxation of the perfect supercell, and band edges in the primitive cell, in our DFT code (160 atoms): 17 s on one H100.", "HISS in our DFT code: both charges' relaxations, the points of both curves, and the searches for lower electronic states (160 atoms): 469 s on one H100.", "HISS relaxation of the perfect supercell, and band edges in the primitive cell, in our DFT code (160 atoms): 38 s on one H200.", "r²SCAN in our DFT code: both charges' relaxations, the points of both curves, and the searches for lower electronic states (160 atoms): 1,615 s on 32 vCPUs (AMD EPYC 9755).", "r²SCAN relaxation of the perfect supercell, and band edges in the primitive cell, in our DFT code (160 atoms): 28 s on 32 vCPUs (AMD EPYC)."]}